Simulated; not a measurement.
{"formula": "Mg2MnN3", "space_group": "Cmc2_1", "property": "piezoelectric response", "method": {"name": "r²SCAN, from the Berry phases and stresses of strained cells, the Born charges and the vibrations at Γ, at 0 K, with those charges from Berry phases, and with the electronic permittivity in HSE06, in its magnetic order and averaged over that order's domains", "program": "dft", "known_error": "In our tests of r²SCAN on three crystals like wurtzite, d₃₃ was 2 to 20% from the measured one, and a soft crystal's coefficients, or those whose electrons' and atoms' parts largely cancel, can be much further off; none of those tests was on a magnet."}, "notes": ["Perturbation theory here doesn't take r²SCAN with spin, so the electronic permittivity, on which k² and g rest in part, is HSE06's. In our tests HSE06's electronic permittivity was 5% below the measured one in MnO, and 7 to 25% below PBEsol+U's in four oxides.", "The coefficients are the independent ones of one structural domain, in Voigt's notation, with x along a and y in the plane of a and b. e is for a held strain, and d for a free crystal. Both change sign in the inverted crystal.", "The remaining notes are on the crystal's structure and ground state.", "r²SCAN can choose the wrong magnetic order, or give one to a crystal that really has none."], "caution": "The crystal's structure or ground state is in some doubt; see the notes after the results.", "values": {"largest_longitudinal_e_C_per_m2": 2.67, "largest_longitudinal_d_pC_per_N": 210, "largest_shear_d_pC_per_N": 231, "size_of_hydrostatic_d_pC_per_N": 60.4, "largest_longitudinal_g_mV_m_per_N": 256, "largest_thickness_coupling_k2_percent": 33.8, "largest_shear_thickness_coupling_k2_percent": 60.5, "largest_clamped_film_e31f_C_per_m2": 5.43, "largest_harvesting_figure_GPa": 101, "e_C_per_m2": {"e15": 0.21, "e24": 0.11, "e31": 0.74, "e32": 0.85, "e33": -2.67}, "d_pC_per_N": {"d15": 2.7, "d24": 1.2, "d31": 60.8, "d32": 89.2, "d33": -210}, "elastic_constants_GPa": {"C11": 250, "C12": 107, "C13": 114, "C22": 243, "C23": 130, "C33": 101, "C44": 87.1, "C55": 80.5, "C66": 54.9}}, "structure": {"cell": {"a": 9.894, "b": 5.77, "c": 4.913}, "sites": [["Mg", "8b", 0.1635, 0.1692, 0], ["Mn", "4a", 0, 0.3344, 0.4911], ["N", "4a", 0, 0.372, 0.1222], ["N", "8b", 0.1478, 0.1852, 0.5686]], "relaxed_in": "r²SCAN", "starting_structure": "a calculated one from the Materials Project"}, "ground_state": {"method": "r²SCAN", "program": "dft", "energy_above_hull_meV_per_atom": 110, "magnetic_order": "antiferromagnetic", "kind_of_order_is_decided_in_this_method": false}, "notes_on_the_results": {"notes": ["The longitudinal e is largest in size along c, at −2.67 C/m². Of that, +0.47 comes from the electrons with the atoms held, and −3.14 from the atoms' shifts.", "A plate's most nearly longitudinal thickness vibration has a coupling k² of up to 33.8%, with the plate's normal along c. Along it, the static permittivity with the cell held is 15.7, and the stiffness against stretching is 101 GPa. A shear thickness vibration's k² is up to 60.5%, with the normal along (x, y, z) = (0.00, 0.59, 0.81). Its motion is along (x, y, z) = (0.00, −0.66, 0.75), with an e of 1.58 C/m² in size and a stiffness at zero field of 13.3 GPa. The static permittivity along that normal is 13.8.", "In a film that its substrate holds in the plane, the transverse coefficient e₃₁,f, which is the charge on its faces for a stretch in the plane, is up to 5.43 C/m² in size, with the film's normal along (x, y, z) = (0.00, 0.52, 0.85). With that normal, e₃₁,f is +5.43 C/m² for a stretch along (x, y, z) = (1.00, 0.00, 0.00), against +2.50 for one across that. Of the +5.43, −1.21 comes from the electrons with the atoms held, and +6.64 from the atoms' shifts. The harvesting figure e₃₁,f²/ε is up to 101 GPa, with the normal along (x, y, z) = (0.41, 0.00, 0.91), where e₃₁,f is 5.08 C/m² in size and the film's relative permittivity is 29.0.", "In size, the largest longitudinal d is 210 pC/N, along c. The largest voltage coefficient g of a plate with electrodes on its faces, which is d over the free crystal's permittivity, both along its normal, is 256 mV m/N, along c. The largest shear coefficient of any cut is 231 pC/N in size, with the field along (x, y, z) = (0.00, 0.58, 0.82), and the shear in a plane that contains the field. The hydrostatic coefficient, which is the polarisation that an equal pressure on all sides gives, is 60.4 pC/N in size. For a field along the polar axis, in whichever sense gives the larger result, the least of the three principal strain coefficients is −89.2 pC/N.", "For comparison, the crystal was relaxed again and calculated wholly in PBEsol, with a U of 3.9 eV on Mn. Its volume there is 3.1% smaller. Its gap on the k-mesh is then 0.57 eV. That gives a largest longitudinal e of 2.26 C/m² and d of 26.3 pC/N. That relaxation, and any run in PBEsol with phonons or Berry phases, count in this record's times, but not in its values.", "The remaining notes are on the crystal's structure and ground state.", "The magnetic order is undecided, since the lowest states are too close to rank with confidence.", "The gap depends on the order: in r²SCAN and on the same k-points, another state, with a net moment of 2.0 μB per formula unit, has a gap that is 0.28 eV narrower.", "Without a U, the gap in r²SCAN of a compound with moments on an open d shell can be several times too narrow."]}, "run_times": {"this_property": ["r²SCAN finite-difference Γ-point phonons with their ground state (24 atoms, 128 k-points, spin-polarised): 10 min on 16 vCPUs (AMD EPYC).", "r²SCAN single point with Berry-phase polarisation, 46 runs (24 atoms, spin-polarised): from 16 s to 2.0 min (both of those: 224 k-points) on 16 vCPUs, summing to 37 min.", "HSE06 single point (24 atoms, 36 k-points, spin-polarised): 37 s on 16 vCPUs (AMD EPYC).", "HSE06 DFPT permittivity and Born charges with their ground state (24 atoms, 36 k-points, further k-points of its own for the field's response, spin-polarised): 6.9 min on 32 vCPUs (AMD EPYC).", "PBEsol+U single point, 4 runs (24 atoms, spin-polarised): from 5 s (24 k-points, light settings) to 11 s (36 k-points) on 4 vCPUs (AMD EPYC), summing to 29 s.", "PBEsol+U single point, 2 runs (24 atoms, spin-polarised): 12 s (192 k-points) and 59 s (150 k-points) on 16 vCPUs.", "PBEsol+U search for the lowest filling of the orbitals, 2 runs (24 atoms, 12 k-points, spin-polarised, light settings): 5 to 13 s each on 4 vCPUs (AMD EPYC).", "PBEsol+U relaxation, 2 runs (24 atoms, spin-polarised): 11 s (80 k-points, 2 steps) and 36 s (72 k-points, 8 steps) on 16 vCPUs.", "PBEsol+U single point with band energies, 3 runs (24 atoms, 150 k-points, spin-polarised): from 18 s (bands at 38 k-points) to 39 s (bands at 164 k-points) on 16 vCPUs, summing to 86 s.", "PBEsol+U DFPT Γ-point phonons, permittivity and Born charges with their ground state (24 atoms, 150 k-points, further k-points of its own for the field's response, spin-polarised): 6.3 min on 16 vCPUs (Intel Xeon).", "PBEsol+U single point with Berry-phase polarisation, 9 runs (24 atoms, 400 k-points, spin-polarised): 45 s to 2.0 min each on 16 vCPUs (Intel Xeon), summing to 12 min.", "Together these used 22 vCPU-hours."]}}